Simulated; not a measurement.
{"formula": "Cs2Mo3O10", "space_group": "C2/c", "property": "orbital make-up of the electronic states", "method": {"name": "r²SCAN, with Löwdin's projections of the states", "program": "our DFT code", "known_error": "In our tests on 61 crystals, our DFT code and VASP agreed within 0.05 eV on a centre and 1 point on a share nine times in ten, but another choice of orbitals often changes a share by 10 to 60% of itself, and typically moves a centre by 0.1 eV, or by 0.3 for an early metal's d and 0.7 for a metal's p."}, "notes": ["Our DFT code projects the states on free atoms' orbitals, made orthogonal by Löwdin's method, and our own script averages over energy, so counts and shares are approximate.", "A shell's centre is the mean energy of the middle 80% of its filled states, over all its element's atoms, and its marks are the means around their 10% and 90% points. Its count includes its share of the bonds, so a formally empty shell has one too.", "What a shell has below the lowest energy that is counted, as in the 2s bands of N, O and F, is left out, so its count can be short.", "Energies are from the valence-band top, and states are counted down to −12 eV, or −17 for Cs 5p. A shell may have gaps between its marks, so its centre is a mean and needn't be a level. Weight in a distant band can pull a mark far out, and the centre too.", "The shares of the highest filled and the lowest empty state are means over any states that are degenerate with them. Those within 0.3 eV can differ, since a flatter band nearby can outweigh that state.", "The rest of the states lies in shells that aren't named, such as most elements' outer s, or in no orbital, as between the atoms. Most metals' empty p shells aren't projected on, so their neighbours' counts and shares take in part of that weight.", "The empty d shell of Cs isn't projected on, so the other atoms' shares take in part of that weight.", "These states are calculated without spin–orbit coupling, which would split Cs 5p.", "The remaining notes are on the crystal's structure and ground state.", "In a wide-gap oxide of Ti, V, Nb, Ta, Mo or W, the gap in r²SCAN is typically 0 to 15% below the measured edge of absorption, by our tests."], "values": {"filled_shells": {"Cs 5p": {"electrons_per_atom": 6.0, "centre_eV": -5.45, "lower_mark_eV": -5.6, "upper_mark_eV": -4.3}, "Mo 4d": {"electrons_per_atom": 3.4, "centre_eV": -3.5, "lower_mark_eV": -5.0, "upper_mark_eV": -2.2}, "O 2p": {"electrons_per_atom": 4.7, "centre_eV": -1.83, "lower_mark_eV": -4.3, "upper_mark_eV": -0.3}}, "shares_within_0.3_eV_of_the_valence_band_top_percent": {"O 2p": 98, "the rest": 2}, "shares_within_0.3_eV_of_the_conduction_band_bottom_percent": {"Mo 4d": 63, "O 2p": 33, "the rest": 5}, "shares_of_the_highest_filled_state_percent": {"O 2p": 99, "the rest": 1}, "shares_of_the_lowest_empty_state_percent": {"Mo 4d": 64, "O 2p": 32, "the rest": 4}}, "structure": {"cell": {"a": 14.548, "b": 8.536, "c": 9.506, "beta": 97.03}, "sites": [["Cs", "8f", 0.178, 0.0775, 0.1616], ["Mo", "4e", 0, 0.7684, 0.25], ["Mo", "8f", 0.1051, 0.4339, 0.5249], ["O", "8f", 0.0238, 0.4312, 0.904], ["O", "8f", 0.0473, 0.1062, 0.88], ["O", "8f", 0.1159, 0.2934, 0.684], ["O", "8f", 0.1419, 0.3137, 0.3987], ["O", "8f", 0.1927, 0.4355, 0.0789]], "relaxed_in": "r²SCAN", "starting_structure": "a measured one from the Crystallography Open Database"}, "ground_state": {"method": "r²SCAN", "program": "our DFT code", "energy_above_hull_meV_per_atom": 0, "magnetic_order": "none"}, "notes_on_the_results": {"notes": ["The highest energy at which Cs 5p holds most of the states is −5.31 eV, and the next band begins 0.15 eV above that."]}, "run_times": {"this_property": ["Our DFT code, r²SCAN single point with density of states (30 atoms, 48 k-points, 384-point k-mesh for the density of states): 75 s on 16 vCPUs (AMD EPYC)."]}}